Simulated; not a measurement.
{"formula": "MoPt", "space_group": "Pmma", "property": "phonon-limited electrical resistivity", "method": {"name": "Harmonic phonons and their coupling to the electrons by linear response in r²SCAN, without spin–orbit coupling, and then the Boltzmann equation, whose result our own script scales to the converged plasma energy", "program": "dft", "known_error": "In our tests it gave 0.35 to 1.6 times the measured resistivities of 37 compounds, and typically 0.85 times."}, "notes": ["The mesh of phonons stands for a supercell 13 Å wide. The electrons' smearing of 0.4 eV, with which the phonons were calculated, can hide a weak charge-density wave. For the sums over the Fermi surface, the phonons and their coupling were interpolated onto a much denser mesh.", "The resistivity that is given without an axis is the inverse of the conductivity's mean over directions, the mean free path is a mean too, and the plasma energy a root mean square.", "Spin–orbit coupling is left out, which may matter with Pt.", "In our tests on 20 superconductors, λ in r²SCAN was typically 1.5 times the value inferred from experiment."], "caution": "Some of these results are doubtful; see the notes after them.", "structure": {"cell": {"a": 4.476, "b": 2.729, "c": 4.952}, "sites": [["Mo", "2e", 0.25, 0, 0.1623], ["Pt", "2f", 0.25, 0.5, 0.6632]], "relaxed_in": "r²SCAN", "starting_structure": "a calculated one from the Materials Project"}, "values": {"resistivity_300K_microohm_cm": 18, "resistivity_by_axis_300K_microohm_cm": {"a": 16, "b": 14, "c": 32}, "resistivity_rise_300K_percent_per_K": 0.37, "resistivity_77K_microohm_cm": 2.3, "resistivity_of_8nm_wire_along_best_of_three_axes_300K_microohm_cm": 18, "current_weighted_mean_free_path_300K_nm": 6.6, "drude_lifetime_300K_fs": 10, "electronic_thermal_conductivity_by_wiedemann_franz_300K_W_per_m_K": 41, "plasma_energy_eV": 5.2, "plasma_energy_by_axis_eV": {"a": 5.4, "b": 6.4, "c": 3.6}, "root_mean_square_fermi_speed_1e6_m_per_s": 0.49, "states_of_both_spins_at_fermi_level_per_eV_per_atom": 0.67, "electron_phonon_coupling_lambda": 0.39, "transport_electron_phonon_coupling": 0.44, "phonon_energy_below_which_half_of_the_transport_coupling_lies_meV": 22, "phonon_energy_below_which_half_of_the_resistivity_at_77K_lies_meV": 18}, "ground_state": {"method": "r²SCAN", "program": "dft", "energy_above_hull_meV_per_atom": 0, "magnetic_order": "none"}, "notes_on_the_results": {"notes": ["In μΩ cm, the resistivity is 1207 times the transport coupling, λ_tr, over the square of the plasma energy in eV, times 0.94 for how fully 300 K excites the phonons, and times 0.97 for the rest: the current favours the states that scatter least, and the bands change within kT of the Fermi level. The rise with temperature and the value at 77 K are by Ziman's formula, which at 77 K lay 10 to 80% above the full Boltzmann equation in our tests.", "The wire is a square one along b, the best of three directions at right angles, whose walls scatter every electron diffusely. Wires in other directions may differ: in our two tests on cubic metals, they gave up to 7% more in NiAl, and about twice as much in ReO₃.", "The mean free path isn't scaled to the converged plasma energy, and its convergence with the mesh for the Fermi surface wasn't checked. With an eighth of the points on the mesh for the Fermi surface, the resistivity comes out within 1%, and the wire's differs by 2%. The full mesh's density of states is within 3% of the converged one. The phonons' own mesh wasn't refined. The phonons were calculated directly at none of the wavevectors that would double the primitive cell, so an instability there could be missed."]}, "run_times": {"this_property": ["r²SCAN single point (4 atoms, 144 k-points): 4 s on 4 vCPUs (AMD EPYC).", "r²SCAN relaxation (4 atoms, 600 k-points, 4 steps): 23 s on 4 vCPUs (Intel Xeon).", "r²SCAN relaxation (4 atoms, 3,520 k-points, 5 steps): 36 s on 16 vCPUs (Intel Xeon).", "r²SCAN DFPT electron–phonon coupling with its ground state, Boltzmann resistivity and Eliashberg equations (4 atoms, 360 k-points, 45-point q-mesh, 9,720-point fine k- and q-mesh): 8.9 min on 60 vCPUs (AMD EPYC).", "Together these used 9.1 vCPU-hours."]}}